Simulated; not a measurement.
{"formula": "Sr2PdH4", "space_group": "Pnma", "property": "electric field gradients and quadrupole couplings", "method": {"name": "r²SCAN", "program": "dft", "known_error": "In our tests on 74 crystals, 83 quadrupole couplings of various elements lay typically 10% from the measured ones, and within 25% four times in five, though small ones can be far off."}, "notes": ["The gradients are for atoms at rest. Vzz is the tensor's principal value of largest size. A coupling is the size of eQVzz/h, for the isotope's tabulated quadrupole moment Q (Stone, IAEA, INDC(NDS)-0833, 2021). A site's number counts its element's sites in the structure's order.", "Our tests had no ²H.", "The remaining notes are on the crystal's structure and ground state.", "The gap in r²SCAN is typically 20 to 30% too narrow, by our tests."], "structure": {"cell": {"a": 7.614, "b": 5.49, "c": 9.693}, "sites": [["Sr", "4c", 0.0102, 0.25, 0.1689], ["Sr", "4c", 0.3502, 0.25, 0.9081], ["Pd", "4c", 0.2602, 0.25, 0.5835], ["H", "4c", 0.1766, 0.25, 0.4107], ["H", "4c", 0.4908, 0.25, 0.6013], ["H", "8d", 0.1751, 0.5162, 0.6571]], "relaxed_in": "r²SCAN", "starting_structure": "a calculated one from the Materials Project"}, "values": {"sites": {"Sr1": {"Vzz_1e21_V_per_m2": -1.71, "asymmetry": 0.24, "isotope": "87Sr", "quadrupole_coupling_size_MHz": 12.6, "highest_NQR_line_MHz": 2.09}, "Sr2": {"Vzz_1e21_V_per_m2": 1.12, "asymmetry": 0.57, "isotope": "87Sr", "quadrupole_coupling_size_MHz": 8.22, "highest_NQR_line_MHz": 1.33}, "Pd": {"Vzz_1e21_V_per_m2": null}, "H1": {"Vzz_1e21_V_per_m2": 0.52, "asymmetry": 0.09, "Vzz_axis": "towards a neighbouring Pd", "isotope": "2H", "quadrupole_coupling_size_MHz": 0.036, "highest_NQR_line_MHz": 0.028}, "H2": {"Vzz_1e21_V_per_m2": 0.6, "asymmetry": 0.04, "Vzz_axis": "along a (towards a neighbouring Pd)", "isotope": "2H", "quadrupole_coupling_size_MHz": 0.042, "highest_NQR_line_MHz": 0.032}, "H3": {"Vzz_1e21_V_per_m2": 0.66, "asymmetry": 0.06, "Vzz_axis": "towards a neighbouring Pd", "isotope": "2H", "quadrupole_coupling_size_MHz": 0.046, "highest_NQR_line_MHz": 0.035}}}, "ground_state": {"method": "r²SCAN", "program": "dft", "energy_above_hull_meV_per_atom": 0, "magnetic_order": "none"}, "notes_on_the_results": {"notes": ["In 10²¹ V/m², Vzz comes out as +3.61 (asymmetry 0.21) at Pd. That isn't given as a value, since it's what is left of large parts that cancel, on which our codes have disagreed."]}, "run_times": {"this_property": ["r²SCAN single point with electric field gradients (28 atoms, 96 k-points): 7 s on 16 vCPUs (AMD EPYC)."]}}